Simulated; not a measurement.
{"formula": "Cs2TeI6", "space_group": "Fm-3m", "property": "Seebeck coefficient against doping and temperature", "of": {"carriers": "electrons"}, "method": {"name": "Boltzmann equation at a constant relaxation time, on HSE06's bands with spin–orbit coupling, as our own script fitted them to its levels and r²SCAN's", "program": "The DFT code and BoltzTraP2 26.3.1", "known_error": "In our only tests with gaps over 1 eV in r²SCAN, on three oxides and TiCoSb, whose gaps reach 2.2 eV, it fell short of all 14 measured coefficients, typically by a third."}, "notes": ["BoltzTraP2 interpolated the bands from 71 k-points that symmetry leaves distinct, and misses further points near the edges by about 2 meV.", "Each mass is that of one parabolic band with as many electrons and the same conductivity or Seebeck coefficient.", "While one sign of carrier conducts, the coefficient depends on how the relaxation time changes with energy, and not on its length. The second set of values has scattering in proportion to the density of states, which in doped crystals missed measurements by more, nearly always falling short, and sometimes had the wrong sign.", "The highest power factor is sought among the dopings of 10¹⁷ to 10²¹ per cm³ that give the coefficient the carriers' own sign, and leave the Fermi level within 0.5 eV of the gap.", "Doping only moves the Fermi level in the static crystal's bands, which is crude at 10²¹ per cm³. Phonon drag and polarons are left out, and whether the crystal can be so doped or so heated isn't calculated.", "The remaining notes are on the crystal's structure and ground state.", "The gap of a halide in r²SCAN+rVV10 is typically 25 to 35% too narrow, by our tests.", "With spin–orbit coupling a gap in r²SCAN+rVV10 is usually too narrow, so it needn't be nearer the real one than the gap without."], "caution": "Some of these results are doubtful; see the notes after them.", "structure": {"cell": {"a": 11.683}, "sites": [["Cs", "8c", 0.25, 0.25, 0.25], ["Te", "4a", 0, 0, 0], ["I", "24e", 0.252, 0, 0]], "relaxed_in": "r²SCAN+rVV10", "starting_structure": "a calculated one from the Materials Project"}, "values": {"net_doping_per_cm3": [1e+18, 1e+19, 1e+20, 1e+21], "seebeck_coefficient_microvolt_per_K": {"300 K": [-453, -259, -97, -21], "600 K": [-545, -348, -165, -37], "900 K": [-598, -400, -210, -51]}, "seebeck_coefficient_with_scattering_by_density_of_states_microvolt_per_K": {"300 K": [-399, -209, -60, 16], "600 K": [-488, -292, -113, 16], "900 K": [-538, -340, -151, 6]}, "conductivity_over_relaxation_time_1e18_per_ohm_m_s": {"300 K": [0.095, 0.94, 8.8, 55], "600 K": [0.087, 0.86, 8.1, 51], "900 K": [0.077, 0.76, 7.2, 45]}, "undoped_seebeck_coefficient_microvolt_per_K": {"900 K": -688}, "undoped_seebeck_coefficient_with_scattering_by_density_of_states_microvolt_per_K": {"900 K": -885}, "undoped_conductivity_over_relaxation_time_1e18_per_ohm_m_s": {"900 K": 0.00099}, "undoped_carriers_of_each_sign_per_cm3": {"900 K": 1.1e+16}, "fermi_level_above_the_conduction_band_bottom_eV": {"300 K": [-0.07, -0.01, 0.1, 0.38], "600 K": [-0.2, -0.08, 0.07, 0.36], "900 K": [-0.35, -0.17, 0.03, 0.34]}, "conductivity_mass_in_electron_masses": {"300 K": [0.3, 0.3, 0.32, 0.51], "600 K": [0.33, 0.33, 0.35, 0.56], "900 K": [0.37, 0.37, 0.39, 0.63]}, "seebeck_mass_in_electron_masses": {"300 K": [0.73, 0.73, 0.75, 0.7], "600 K": [0.75, 0.75, 0.76, 0.62], "900 K": [0.75, 0.75, 0.75, 0.57]}, "highest_power_factor_over_relaxation_time_1e10_W_per_m_K2_s": {"300 K": 8.7, "600 K": 22, "900 K": 34}, "doping_at_that_power_factor_per_cm3": {"300 K": 5e+19, "600 K": 1e+20, "900 K": 2e+20}, "seebeck_coefficient_at_that_power_factor_microvolt_per_K": {"300 K": -133, "600 K": -146, "900 K": -163}, "gap_of_these_bands_eV": 1.58}, "ground_state": {"method": "r²SCAN+rVV10", "program": "dft", "energy_above_hull_meV_per_atom": 0, "magnetic_order": "none"}, "notes_on_the_results": {"notes": ["The bands are r²SCAN's, corrected by a fit to HSE06's own levels at 33 k-points. Near the edges the fit misses a point that is left out of it by about 6 meV, on average.", "The bands have a gap of 1.58 eV, against a gap of 1.25 eV in r²SCAN with spin–orbit coupling.", "Within 0.3 eV of their bottom, the conduction bands have minima at L (4 valleys). Valleys with a barrier of under 15 meV between them count as one.", "The undoped values hang on the gap, and the coefficient above all on the assumption that electrons and holes have the same relaxation time. At 900 K they hold only for a perfect crystal, since a real one's defects can outnumber so few carriers. At 900 K the coefficient can be tens of μV/K off, since the sums count no state over 18 kT from the Fermi level. At 300 and 600 K the gap is too wide for the sums to give them."]}, "run_times": {"this_property": ["r²SCAN single point, 2 runs (9 atoms): 7 s (3×3×3 k-mesh) and 9 s (5×5×5 k-mesh) on 4 vCPUs (Intel Xeon).", "r²SCAN single point with band energies, 3 runs (9 atoms, 3×3×3 k-mesh): from 9 s (bands at 15 k-points) to 11 s (bands at 22 k-points) on 4 vCPUs (Intel Xeon), summing to 30 s.", "r²SCAN+SOC single point with band energies, 3 runs (9 atoms, 3×3×3 k-mesh): from 10 s (bands at 24 k-points) to 56 s (bands at 69 k-points) on 16 vCPUs (AMD EPYC), summing to 77 s.", "r²SCAN+SOC single point with band energies, 3 runs (9 atoms, 3×3×3 k-mesh, bands at 3 k-points): 10 to 31 s each on 4 vCPUs, summing to 56 s.", "Gaussian-process model of a hybrid's correction to the bands, 3 runs: 1 s each on 4 vCPUs (Intel Xeon), summing to 3 s.", "HSE06+SOC single point with band energies, 2 runs (9 atoms, 2×2×2 k-mesh, light settings): 2.9 min (bands at 12 k-points) and 8.7 min (bands at 18 k-points) on 16 vCPUs.", "BoltzTraP2, band interpolation and Boltzmann transport (9 atoms, 11 bands, 71 irreducible k-points): 4 s on 4 vCPUs (Intel Xeon).", "BoltzTraP2, band interpolation and search for valleys (9 atoms, 11 bands, 71 irreducible k-points): 2 s on 4 vCPUs (Intel Xeon).", "Together these used 3.6 vCPU-hours."]}}